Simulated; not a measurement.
{"material": "amorphous SiO₂/largely crystalline HfO₂ with an oxide layer of U", "family": "dipole layers between amorphous silica and largely crystalline hafnia", "design": {"dopant": "U", "codopant": null, "share": 50}, "added_cations_1e14_per_cm2": {"U": 7.26}, "method": "Learned potentials made this structure. NEP89 quenched the two films, and PET-MAD relaxed them, and then, with every mass set to 25 u, melted the middle of the stack at 5000 K, held it at 3200 K for 4.5 ps, cooled it to 1400 K in 9 ps and then to 100 K, and relaxed it. r²SCAN at 500 eV (PAW, Γ point, dipole correction) then relaxed it for up to 12 steps, towards 0.12 eV/Å. Atoms tagged 0 stayed where the potentials put them, and those tagged 2 moved as one body. The undoped stacks' and crystalline oxides' values were calculated beforehand in the DFT code, with the same PAW files. A threshold shift is the vacuum step of a blank, which is the same stack with a layer of HfO₂, less this stack's.", "check_against_measurements": "This method missed its check: for six elements, differences between mean shifts were 0.32 V off, where 0.25 was allowed and predicting no change gives 0.44. That supports a large change's direction, and not its size. The other quantities are unchecked. No measured shift was compared for U.", "limits": "There is no silicon channel, gate metal or fixed charge, and the layer was put at the interface by hand. The potentials have no explicit long-range electrostatics. PET-MAD's energies favour large dipoles more than r²SCAN's do, so it probably exaggerates differences between layers. The slab's free faces can set its gap. The melt's height is fixed by an assumed volume for each oxide, which the added thickness mostly repeats.", "note": "This is one small glass. Its step scatters from glass to glass by 0.6 to 1.2 V, depending on the layer, so only the mean of many is a prediction. A state's shares are as the DFT code divides it among the atoms, and another division would give other shares.", "zero_of_the_shifts": "The blank only adds HfO₂ to HfO₂, which should shift nothing, yet its vacuum step lies 0.26 ± 0.05 V from that of the stack with no layer, for an unknown cause. So the zero of these shifts is unsure by about that much, and those from the blank were mostly more negative than the measured ones.", "threshold_shift_of_all_cells_V": {"mean": -0.264, "standard_error": 0.067, "cells": 119, "mean_from_the_stack_with_no_layer": -0.005}, "r2SCAN": {"vacuum_step_hafnia_less_silica_eV": -0.452, "slab_gap_eV": 0.902, "highest_filled_state_shares": {"O": 0.96, "Si": 0.0, "Hf": 0.04, "U": 0.0}, "lowest_empty_state_shares": {"O": 0.11, "Si": 0.0, "Hf": 0.0, "U": 0.88}, "threshold_shift_V": -0.516, "largest_force_left_eV_per_angstrom": 0.253, "dopants": {"U": {"effective_coordination_number": 4.57, "oxygen_bond_angstrom": 2.016, "share_of_its_oxygens_on_Si": 0.26, "share_of_its_oxygens_on_Hf": 0.63}}, "Si_O_Si_bridges": 42, "oxygens_on_one_Si": 12, "O_O_bonds": 0}, "structure_from_the_learned_potentials": {"cell_angstrom": [10.5, 10.5, 31.0], "elements": "O O O Si O O Si O O Si Si Si O O Si Si O Si O Si O Si Si Si O O Si O Si O O O Si Si O O Si O O Si O O Si O O O O O O O O O O Si O Si Si O O Si O O O O O O O O Si O O O O Hf Hf O O O O O O O O Hf Hf O O Hf O O O Hf O O O O Hf Hf O O O O Hf O Hf O O O Hf O Hf Hf O O O O O Hf Hf Hf O O O Hf Hf O O Hf O Hf O O O Hf O Hf O O O O Hf O Hf O O O O O O O O U O O O O O O O O U O O O U O O U O U O U U O O U", "tags": "01101111001111000100001000001101110101111011110100001100111001111000101021211221222121121211111111222211122221221211122112212211122222112112221111111111111111111111111111111111", "positions_angstrom": [[9.99, 1.163, 5.561], [7.23, 0.854, 11.316], [3.736, 0.391, 16.304], [6.334, 0.602, 7.351], [10.358, 8.305, 9.518], [9.587, 10.324, 13.912], [6.098, 0.056, 12.166], [1.091, 10.402, 11.9], [8.33, 4.993, 8.054], [7.31, 4.896, 9.318], [0.08, 1.602, 9.398], [4.484, 8.635, 10.128], [8.143, 9.055, 10.583], [0.126, 2.756, 10.53], [10.016, 8.405, 7.942], [2.273, 7.023, 7.171], [2.165, 5.665, 6.273], [0.367, 9.621, 13.136], [5.89, 4.426, 8.638], [10.462, 2.546, 6.351], [2.137, 4.033, 8.343], [7.879, 7.685, 6.128], [3.908, 4.772, 12.056], [8.198, 4.75, 6.437], [9.816, 9.944, 7.441], [5.176, 10.099, 6.799], [4.969, 8.501, 7.021], [7.59, 0.715, 6.333], [1.76, 3.328, 18.663], [6.903, 6.328, 9.932], [8.616, 7.689, 7.566], [3.237, 1.157, 11.149], [9.871, 4.179, 10.721], [9.44, 8.126, 10.83], [2.608, 6.528, 8.696], [4.386, 3.085, 15.409], [9.007, 10.452, 6.116], [9.676, 4.466, 12.328], [4.02, 5.8, 13.303], [7.886, 0.076, 10.061], [2.704, 1.228, 13.785], [3.49, 7.952, 6.577], [5.958, 6.352, 11.234], [10.202, 8.389, 12.25], [9.275, 0.751, 9.732], [2.991, 3.4, 17.575], [8.546, 9.016, 5.364], [8.284, 4.026, 10.282], [6.987, 0.029, 8.716], [0.841, 7.789, 7.221], [8.214, 6.169, 5.594], [1.482, 3.083, 5.99], [9.043, 6.609, 11.156], [3.676, 1.714, 12.594], [6.249, 7.796, 6.283], [5.566, 3.624, 7.239], [1.993, 5.201, 9.495], [6.768, 6.785, 12.569], [1.377, 0.647, 9.424], [2.477, 4.132, 6.758], [10.492, 2.224, 7.933], [9.528, 1.958, 16.622], [5.367, 9.695, 10.995], [2.959, 9.209, 10.196], [9.874, 7.064, 17.804], [5.664, 2.043, 7.551], [4.088, 3.887, 6.61], [4.992, 8.235, 8.61], [2.162, 0.044, 10.694], [6.736, 4.058, 6.19], [0.402, 5.208, 9.934], [9.41, 3.754, 6.007], [3.606, 0.523, 23.622], [3.708, 7.708, 21.59], [2.194, 5.78, 24.107], [2.473, 5.934, 22.048], [5.163, 5.285, 18.706], [8.814, 2.281, 25.586], [8.816, 9.277, 25.587], [10.364, 7.192, 20.724], [1.078, 0.53, 23.821], [6.33, 4.032, 23.822], [0.756, 9.281, 25.633], [8.519, 7.525, 21.278], [10.11, 0.53, 25.214], [9.082, 1.255, 19.018], [6.977, 3.521, 16.944], [2.194, 9.28, 24.107], [1.143, 9.006, 17.363], [8.815, 5.782, 25.589], [2.814, 5.032, 10.871], [6.412, 5.059, 20.451], [7.239, 1.68, 21.894], [7.004, 8.065, 16.167], [7.541, 5.845, 21.949], [4.828, 6.051, 21.202], [8.43, 0.448, 20.852], [5.39, 0.597, 21.608], [8.858, 7.524, 23.629], [3.564, 9.278, 25.58], [8.858, 0.526, 23.63], [0.756, 2.281, 25.634], [3.784, 6.751, 18.094], [4.468, 5.785, 16.354], [3.49, 4.261, 21.524], [6.33, 0.532, 23.821], [3.605, 4.027, 23.623], [1.077, 4.03, 23.819], [4.858, 7.53, 25.208], [2.308, 4.016, 19.973], [7.446, 9.281, 24.114], [2.192, 2.281, 24.106], [2.247, 9.282, 21.974], [6.004, 2.28, 25.635], [1.375, 1.733, 18.849], [5.259, 3.472, 20.979], [9.419, 4.896, 16.204], [4.857, 0.529, 25.207], [10.11, 4.029, 25.213], [0.081, 0.262, 17.816], [7.826, 9.315, 21.969], [1.079, 7.529, 23.82], [6.331, 7.532, 23.823], [8.085, 7.988, 18.086], [4.858, 4.03, 25.208], [6.004, 5.78, 25.636], [9.054, 9.616, 16.898], [2.463, 9.26, 15.905], [5.076, 9.192, 21.738], [7.444, 2.281, 24.113], [3.563, 2.278, 25.577], [3.565, 5.781, 25.578], [0.758, 5.779, 25.633], [10.11, 7.529, 25.213], [2.953, 7.78, 19.715], [0.884, 7.742, 19.145], [3.607, 7.526, 23.622], [6.711, 5.515, 14.781], [4.286, 8.244, 14.593], [8.855, 4.028, 23.63], [7.445, 5.781, 24.115], [6.004, 9.282, 25.634], [5.072, 3.944, 17.117], [0.411, 3.992, 18.057], [6.713, 0.302, 16.239], [3.883, 8.505, 17.223], [1.533, 3.759, 15.335], [0.158, 6.05, 14.123], [5.084, 1.904, 17.996], [6.074, 8.91, 18.389], [5.163, 1.154, 12.87], [2.645, 2.176, 15.665], [3.622, 3.306, 12.616], [1.934, 6.918, 15.789], [4.661, 7.28, 10.981], [1.236, 0.715, 16.154], [5.402, 4.829, 11.387], [7.475, 6.777, 19.582], [2.451, 2.331, 21.985], [3.72, 0.578, 20.3], [0.599, 5.716, 16.267], [6.425, 0.44, 19.895], [0.871, 9.81, 19.589], [8.66, 7.741, 14.322], [8.961, 6.185, 13.225], [1.436, 9.115, 14.199], [1.882, 6.182, 18.154], [5.293, 0.058, 18.031], [8.724, 9.091, 19.608], [7.926, 9.681, 15.138], [8.035, 4.029, 19.36], [1.779, 0.629, 20.952], [5.422, 6.8, 14.622], [6.73, 9.68, 13.397], [10.403, 0.94, 21.377], [8.785, 3.146, 17.856]]}, "structure_after_r2SCAN": {"cell_angstrom": [10.5, 10.5, 31.0], "elements": "O O O Si O O Si O O Si Si Si O O Si Si O Si O Si O Si Si Si O O Si O Si O O O Si Si O O Si O O Si O O Si O O O O O O O O O O Si O Si Si O O Si O O O O O O O O Si O O O O Hf Hf O O O O O O O O Hf Hf O O Hf O O O Hf O O O O Hf Hf O O O O Hf O Hf O O O Hf O Hf Hf O O O O O Hf Hf Hf O O O Hf Hf O O Hf O Hf O O O Hf O Hf O O O O Hf O Hf O O O O O O O O U O O O O O O O O U O O O U O O U O U O U U O O U", "tags": "01101111001111000100001000001101110101111011110100001100111001111000101021211221222121121211111111222211122221221211122112212211122222112112221111111111111111111111111111111111", "positions_angstrom": [[9.99, 1.163, 5.561], [7.141, 0.878, 11.289], [3.746, -0.026, 16.424], [6.334, 0.602, 7.351], [10.34, 8.282, 9.522], [9.681, 10.127, 13.888], [6.038, 0.068, 12.159], [1.096, 10.244, 11.874], [8.33, 4.993, 8.054], [7.31, 4.896, 9.318], [0.061, 1.61, 9.394], [4.458, 8.587, 10.122], [8.214, 9.133, 10.678], [0.176, 2.784, 10.505], [10.016, 8.405, 7.942], [2.273, 7.023, 7.171], [2.165, 5.665, 6.273], [0.476, 9.422, 13.136], [5.89, 4.426, 8.638], [10.462, 2.546, 6.351], [2.137, 4.033, 8.343], [7.879, 7.685, 6.128], [3.766, 4.697, 12.058], [8.198, 4.75, 6.437], [9.816, 9.944, 7.441], [5.176, 10.099, 6.799], [4.969, 8.501, 7.021], [7.59, 0.715, 6.333], [1.932, 3.036, 18.586], [6.811, 6.282, 9.966], [8.616, 7.689, 7.566], [3.162, 1.109, 11.068], [9.899, 4.196, 10.685], [9.451, 8.118, 10.851], [2.608, 6.528, 8.696], [4.368, 2.651, 15.226], [9.007, 10.452, 6.116], [9.82, 4.53, 12.296], [3.973, 5.666, 13.339], [7.865, 0.107, 10.073], [2.621, 1.064, 13.693], [3.49, 7.952, 6.577], [5.801, 6.244, 11.219], [10.316, 8.179, 12.245], [9.208, 0.861, 9.744], [3.091, 3.11, 17.424], [8.546, 9.016, 5.364], [8.292, 4.05, 10.311], [6.987, 0.029, 8.716], [0.841, 7.789, 7.221], [8.214, 6.169, 5.594], [1.482, 3.083, 5.99], [8.895, 6.631, 11.142], [3.566, 1.658, 12.521], [6.249, 7.796, 6.283], [5.566, 3.624, 7.239], [1.952, 5.215, 9.472], [6.574, 6.625, 12.592], [1.282, 0.566, 9.408], [2.477, 4.132, 6.758], [10.492, 2.224, 7.933], [9.528, 1.618, 16.541], [5.34, 9.605, 11.045], [2.941, 9.167, 10.121], [10.066, 6.838, 17.659], [5.664, 2.043, 7.551], [4.088, 3.887, 6.61], [4.992, 8.235, 8.61], [2.116, -0.036, 10.64], [6.736, 4.058, 6.19], [0.34, 5.252, 9.838], [9.41, 3.754, 6.007], [3.892, 0.336, 23.525], [3.909, 7.534, 21.449], [2.479, 5.593, 24.01], [2.866, 5.734, 21.925], [5.514, 4.814, 18.435], [9.1, 2.094, 25.489], [9.102, 9.09, 25.49], [10.569, 6.971, 20.634], [1.364, 0.343, 23.724], [6.615, 3.844, 23.725], [1.042, 9.094, 25.536], [8.744, 7.328, 21.181], [10.396, 0.342, 25.117], [9.278, 1.1, 18.998], [7.097, 3.057, 16.718], [2.48, 9.093, 24.01], [1.331, 8.845, 17.349], [9.101, 5.594, 25.492], [2.671, 5.041, 10.901], [6.627, 4.943, 20.247], [7.448, 1.511, 21.798], [7.193, 7.95, 16.1], [7.68, 5.706, 21.824], [4.938, 6.14, 20.376], [8.684, 0.311, 20.854], [5.606, 0.331, 21.626], [9.143, 7.337, 23.532], [3.85, 9.09, 25.483], [9.144, 0.338, 23.533], [1.041, 2.094, 25.537], [4.018, 6.337, 18.307], [4.495, 5.389, 16.254], [3.655, 3.966, 21.436], [6.616, 0.345, 23.724], [3.89, 3.84, 23.526], [1.362, 3.843, 23.722], [5.143, 7.343, 25.111], [2.574, 3.785, 19.815], [7.732, 9.094, 24.017], [2.478, 2.094, 24.009], [2.494, 9.081, 21.876], [6.289, 2.093, 25.538], [1.606, 1.442, 18.833], [5.488, 3.483, 21.007], [9.427, 4.559, 16.343], [5.143, 0.342, 25.11], [10.396, 3.842, 25.116], [0.169, 0.017, 17.82], [8.085, 9.134, 21.842], [1.365, 7.342, 23.723], [6.616, 7.344, 23.726], [8.287, 7.828, 17.955], [5.143, 3.842, 25.11], [6.29, 5.592, 25.538], [9.241, 9.416, 16.731], [2.692, 8.756, 15.871], [5.344, 8.943, 21.693], [7.73, 2.094, 24.016], [3.848, 2.091, 25.48], [3.85, 5.594, 25.481], [1.043, 5.592, 25.536], [10.395, 7.342, 25.116], [3.061, 7.703, 19.598], [1.079, 7.524, 19.042], [3.892, 7.338, 23.525], [6.764, 5.376, 14.804], [4.288, 8.097, 14.472], [9.14, 3.841, 23.533], [7.731, 5.594, 24.018], [6.29, 9.095, 25.538], [5.223, 3.587, 16.906], [0.526, 3.64, 18.054], [6.756, 0.093, 16.355], [4.097, 7.855, 17.072], [1.506, 3.63, 15.333], [-0.225, 6.08, 14.38], [5.15, 1.695, 18.005], [6.188, 8.7, 18.372], [5.075, 1.18, 12.79], [2.657, 1.877, 15.61], [3.4, 3.237, 12.581], [1.954, 6.632, 15.688], [4.542, 7.208, 10.943], [1.242, 0.66, 16.139], [5.233, 4.723, 11.335], [7.733, 6.627, 19.451], [2.704, 2.138, 21.885], [3.965, 0.339, 20.26], [0.681, 5.376, 16.289], [6.597, 0.253, 19.834], [1.025, 9.615, 19.615], [8.407, 7.802, 13.968], [8.821, 6.119, 13.154], [1.538, 8.949, 14.213], [2.067, 5.908, 18.137], [5.379, -0.149, 18.114], [9.013, 8.963, 19.401], [7.988, 9.644, 15.098], [8.11, 3.818, 19.244], [1.981, 0.408, 20.887], [5.376, 6.601, 14.706], [6.687, 9.815, 13.458], [10.637, 0.864, 21.31], [8.868, 2.886, 17.751]]}, "run_times": ["melt and quench of 2 cells with the learned potential PET-MAD, 64 runs (176 atoms): 2,322 to 5,152 s each on 4 vCPUs (AMD EPYC, Intel Xeon).", "r²SCAN relaxation, 127 runs (176 atoms): 468 to 9,899 s each on 16 vCPUs (AMD EPYC, Intel Xeon).", "HSE06 single point, 4 runs (176 atoms): 691 to 1,403 s each on 16 vCPUs (AMD EPYC, Intel Xeon)."]}